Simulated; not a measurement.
{"material": "amorphous Co₅₅B₁₉P₁₈Zr₈", "nominal_atomic_percent": {"B": 19.0, "Co": 55.0, "P": 18.0, "Zr": 8.0}, "how_its_cells_were_made": "The learned potential PET-OMat-S 1.0 cooled 4 melts of about 100 atoms (starting temperature 2900 to 3300 K) at 79 to 91 K/ps, with its pressure corrected to DFT's, to 45% of their starting temperature, and then to 300 K in a few ps. VASP, in r²SCAN at one k-point, with collinear spin from a ferromagnetic start, then relaxed each glass's atoms and volume at 0 K. So fast a quench leaves more disorder than a real glass has, and the composition may really crystallise or unmix.", "cell": "Number 1 of 4. One cell's values scatter about the glass's.", "atoms_in_the_cell": {"B": 19, "Co": 55, "P": 18, "Zr": 8}, "structure": {"method": "A learned potential's quench, relaxed in r²SCAN by VASP.", "cubic_cell_side_angstrom": 10.222, "positions_angstrom": {"B": [[6.25, 0.48, 7.94], [9.22, 9.96, 2.91], [9.9, 4.88, 3.81], [9.32, 2.09, 6.08], [7.9, 5.65, 1.22], [1.52, 3.06, 4.44], [4.27, 8.13, 1.4], [9.59, 2.74, 1.07], [4.12, 2.01, 3.79], [8.83, 2.24, 2.67], [7.11, 2.93, 2.58], [0.6, 4.72, 6.92], [10.21, 5.69, 5.44], [8.13, 8.2, 9.69], [6.76, 0.2, 0.84], [1.79, 6.96, 3.1], [8.11, 0.93, 5.48], [5.19, 9.76, 1.62], [6.89, 4.88, 2.68]], "Co": [[5.36, 0.05, 9.68], [9.74, 1.34, 4.23], [9.66, 1.09, 9.62], [3.91, 7.34, 7.55], [3.44, 1.31, 8.96], [6.0, 6.33, 1.54], [4.55, 6.8, 9.94], [2.68, 8.71, 2.92], [3.31, 3.13, 5.24], [8.66, 4.23, 2.37], [2.44, 3.25, 7.71], [10.08, 2.99, 7.83], [5.5, 3.35, 3.62], [2.4, 5.63, 6.65], [3.2, 4.45, 0.28], [5.57, 5.81, 3.84], [3.05, 3.44, 2.73], [1.76, 5.17, 4.25], [1.21, 1.74, 6.03], [6.17, 2.22, 8.98], [6.95, 9.76, 6.32], [0.3, 6.0, 2.39], [3.23, 9.9, 0.76], [0.3, 8.53, 2.43], [0.6, 3.34, 2.73], [2.08, 1.35, 3.64], [1.12, 5.07, 8.84], [8.17, 5.43, 4.65], [8.24, 7.77, 7.66], [4.79, 4.6, 7.08], [7.86, 2.85, 4.57], [10.04, 8.72, 9.22], [3.62, 6.42, 2.35], [0.83, 7.65, 4.76], [8.91, 9.21, 4.67], [2.19, 9.44, 8.15], [1.1, 2.8, 0.05], [6.73, 4.13, 0.47], [5.3, 8.18, 3.13], [6.51, 8.43, 0.7], [9.19, 7.18, 0.85], [0.27, 6.79, 7.1], [2.63, 9.74, 5.44], [4.55, 9.87, 7.23], [3.42, 7.31, 4.78], [10.12, 3.71, 5.35], [0.21, 1.04, 1.81], [7.73, 1.89, 0.98], [7.75, 10.01, 9.05], [7.99, 1.62, 7.41], [6.1, 8.29, 8.47], [8.69, 9.61, 1.04], [4.23, 0.18, 3.28], [7.42, 6.33, 9.64], [9.3, 4.57, 10.17]], "P": [[5.87, 6.1, 8.24], [3.9, 5.19, 5.07], [3.24, 5.53, 8.64], [1.16, 4.75, 0.95], [2.34, 1.66, 1.45], [4.36, 3.31, 8.94], [6.38, 4.4, 5.37], [8.88, 7.3, 5.65], [0.91, 9.6, 0.6], [9.65, 6.54, 9.04], [4.78, 4.58, 1.81], [0.83, 9.82, 4.15], [1.3, 1.35, 8.39], [2.05, 7.92, 6.57], [3.95, 8.77, 9.23], [5.04, 9.44, 5.04], [8.22, 2.86, 9.22], [3.23, 1.33, 6.65]], "Zr": [[6.14, 7.24, 5.87], [1.94, 7.28, 0.35], [6.93, 0.46, 3.31], [8.17, 4.83, 7.34], [4.93, 2.01, 1.19], [9.86, 9.93, 6.93], [7.92, 7.44, 3.02], [5.71, 1.92, 6.04]]}}, "density": {"method": "The volume that VASP's r²SCAN gave after the learned potential's quench.", "known_error": "Against 31 measured amorphous metals it was 3% high on average, and its root-mean-square error in a change was 9%.", "g_per_cm3": 7.36}}